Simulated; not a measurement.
{"formula": "Sc2Se3", "space_group": "P-3m1", "property": "relaxed structure and formation energy", "method": {"name": "r²SCAN+rVV10", "program": "dft", "known_error": "On layered crystals in our tests, it missed measured formation enthalpies by 0.08 eV per atom and volumes by 1.9% on average. Its competing phases and elements may have used any of our builds. Put on one zero, their energies agreed within 0.13 meV per atom in nine of ten, but about one magnetic run in fifty ended in another state."}, "notes": ["A learned potential took the relaxation's first steps, and DFT finished it. No distortion of lower symmetry was looked for, except any that an order of spins or orbitals brings, so the crystal may be unstable against one.", "The hull is built from a list of measured and predicted phases of these elements, in the same method. Most of those were relaxed by a learned potential and then loosely by DFT, which in a few left the potential's cell as it was.", "In our tests the cohesive energies of 22 transition metals missed by 0.4 eV per atom on average, and a compound carries its elements' errors in proportion.", "A label such as Se1 counts that element's sites, in the structure's order.", "The formation energy is relative to hcp Sc (ferromagnetic in r²SCAN+rVV10, unlike the real metal; the moments lower that metal by about 40 meV per Sc atom) and trigonal Se.", "The gap in r²SCAN+rVV10 is typically 20 to 30% too narrow, by our tests."], "structure": {"cell": {"a": 3.86, "c": 9.491}, "sites": [["Sc", "2d", "1/3", "2/3", 0.1869], ["Se", "1a", 0, 0, 0], ["Se", "2d", "1/3", "2/3", 0.6725]], "relaxed_in": "r²SCAN+rVV10", "before_relaxation": {"source": "a calculated one from the Alexandria database", "space_group": "P-3m1", "cell": {"a": 3.882, "c": 10.089}, "sites": [["Sc", "2d", "1/3", "2/3", 0.1772], ["Se", "1a", 0, 0, 0], ["Se", "2d", "1/3", "2/3", 0.689]]}}, "values": {"formation_energy_eV_per_atom": -1.903, "energy_above_hull_meV_per_atom": 73, "cohesive_energy_eV_per_atom": 5.21, "band_gap_eV": 1.46, "gap_is_direct": false, "least_direct_gap_eV": 2.17, "density_g_per_cm3": 4.43, "volume_Å3_per_atom": 24.49, "magnetic_order": "none", "dimensions_of_bonding": 2, "is_polar": false, "nearest_neighbours_Å": {"Sc–Se": 2.6}, "neighbours": {"Sc": "6 Se (3 at 2.60 and 3 at 2.85 Å) [ScSe₆ octahedron, angles 85 to 96°]", "Se1": "6 Sc at 2.85 Å", "Se2": "3 Sc at 2.60 Å"}, "shortest_distances_of_other_pairs_Å": {"Sc–Sc": 3.86}, "lowest_mixture_of_other_formulas": [{"formula": "Sc5Se8", "space_group": "C2/m", "share_of_atoms": 0.65, "formation_energy_eV_per_atom": -1.822, "structure_is_from": "Alexandria"}, {"formula": "Sc3Se4", "space_group": "C2/m", "share_of_atoms": 0.35, "formation_energy_eV_per_atom": -1.98, "structure_is_by_analogy": true}], "energy_above_that_mixture_meV_per_atom": -26}, "measured": ["Measured on Sc2Se3 (Fddd): band gap 2.13 eV.", "Measured on Sc2Se3 (Fddd): cohesive energy 4.91 eV per atom (heats of formation).", "Measured on Sc2Se3 (Sc2S3 type, orthorhombic, Fddd): density 4.55 g/cm³ (298 K)."], "notes_on_the_results": {"notes": ["Through its 6 Se, Sc shares edges with 9 Sc, and corners with 3 Sc (Sc–Se–Sc 180°).", "The strongest bonds, judged by their lengths, form layers, and the shortest contact between those is Se–Se at 3.96 Å.", "The crystal lies 73 meV per atom above another structure of this formula, one from the Materials Project in space group Fddd. That structure has a formation energy of −1.976 eV per atom and 23.9 Å³ per atom, and is listed with 20 atoms in its primitive cell. On its own mesh of k-points, that structure's gap is 0.9 eV in r²SCAN+rVV10 (a full calculation, which looks between those k-points, may find it up to 1 eV narrower, or closed). The Materials Project or the COD lists a sample in that space group.", "No moments survive from a start with parallel spins.", "The band gap is indirect, from a point near k = (0.06, 0.06, 0) to M. The least direct gap lies at a point near k = (0.1, 0, 0). Here k is in the reciprocal axes of the conventional cell."]}, "run_times": {"relaxation_and_ground_state": ["The learned potential PET-MAD, first guess at the structure, which DFT may not use (5 atoms): 32 s on 4 vCPUs (AMD EPYC).", "r²SCAN+rVV10 single point (5 atoms, 72 k-points, spin-polarised): 8 s on 4 vCPUs (AMD EPYC).", "r²SCAN+rVV10 relaxation (5 atoms, 72 k-points, 6 steps): 9 s on 4 vCPUs (AMD EPYC).", "r²SCAN+rVV10 relaxation (5 atoms, 400 k-points, 5 steps): 9 s on 16 vCPUs (AMD EPYC).", "r²SCAN+rVV10 single point with band energies, 2 runs (5 atoms, 72 k-points): 5 s (bands at 32 k-points) and 9 s (bands at 78 k-points) on 4 vCPUs (AMD EPYC).", "Together these used 6.6 vCPU-minutes."]}}